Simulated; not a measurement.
{"formula": "CaAu4ZnAl2", "space_group": "R-3m", "property": "Mössbauer parameters", "of": {"nucleus": "197Au"}, "method": {"name": "r²SCAN", "program": "dft", "known_error": "Those of linear gold(I) were 11 to 38% too small, and those of square-planar gold(III) up to 1.9 mm/s off, most of all where the measured one is near zero."}, "notes": ["Spin–orbit coupling is left out, which can move the gradients at and beside Au. In our tests it moved some heavy elements' by next to nothing, and Bi's in Bi₂Se₃ by over half.", "The line was fitted to shifts from −1.47 to +2.45 mm/s, so one outside that range may be further off."], "caution": "Some of these results are doubtful; see the notes after them.", "structure": {"cell": {"a": 4.387, "c": 26.932}, "sites": [["Ca", "3a", 0, 0, 0], ["Au", "6c", 0, 0, 0.1346], ["Au", "6c", 0, 0, 0.4009], ["Zn", "3b", 0, 0, 0.5], ["Al", "6c", 0, 0, 0.2414]], "relaxed_in": "r²SCAN", "starting_structure": "a calculated one from the Alexandria database"}, "values": {"sites": {"Au1": {"isomer_shift_mm_per_s": null, "quadrupole_splitting_mm_per_s": 0.38, "Vzz_1e21_V_per_m2": 3.57, "asymmetry": 0, "Vzz_axis": "along c (towards a neighbouring Al)"}, "Au2": {"isomer_shift_mm_per_s": null, "quadrupole_splitting_mm_per_s": 0.81, "Vzz_1e21_V_per_m2": 7.67, "asymmetry": 0, "Vzz_axis": "along c (towards a neighbouring Zn)"}}}, "ground_state": {"method": "r²SCAN", "program": "dft", "energy_above_hull_meV_per_atom": 93, "magnetic_order": "none"}, "notes_on_the_results": {"notes": ["The parameters are for atoms at rest. Velocities are for the γ ray of 77.3 keV. The splitting has the sign of eQVzz, for the ground level's tabulated quadrupole moment Q of +547 mb (Stone, IAEA, INDC(NDS)-0833, 2021). A site's number counts its element's sites in the structure's order.", "At Au1 the isomer shift comes out as +2.43 mm/s.", "At Au1, a coarser mesh of k-points changes the quadrupole splitting by 0.02 mm/s.", "At Au2 the isomer shift comes out as +5.94 mm/s.", "By Löwdin's projections in the DFT code, Au1's d orbitals hold 9.69 electrons, and dxy + dx²−y² − (dxz + dyz)/2 − dz² is 0.00, with z along the axis of Vzz; Au2's d orbitals hold 9.65 electrons, and dxy + dx²−y² − (dxz + dyz)/2 − dz² is −0.06, with z along the axis of Vzz. These counts move charge from anions to cations, so they compare only between sites with like neighbours, and to about 0.03 electron. A positive imbalance makes Vzz more positive, but uneven p orbitals, which aren't counted, often outweigh it.", "The isomer shift is against a source in Pt, from the density at the nucleus by a straight line that is fitted to the measured shifts of 12 sites. It misses those by nearly a fifth of their range, so the shift isn't given as a value."]}, "run_times": {"this_property": ["r²SCAN single point with electric field gradients (8 atoms, 2,700 k-points): 2.5 min on 4 vCPUs (Intel Xeon).", "r²SCAN single point with electric field gradients on a coarser k-mesh as a check (8 atoms, 1,350 k-points): 37 s on 4 vCPUs (Intel Xeon).", "r²SCAN single point (8 atoms, 722 k-points): 31 s on 4 vCPUs (Intel Xeon).", "Together these used 15 vCPU-minutes."]}}